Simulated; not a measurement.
{"formula": "AlPO4", "space_group": "P3_121", "property": "point defect", "of": {"defect": "interstitial Li"}, "method": {"name": "r²SCAN supercell at one k-point, searched from several starting structures in PBEsol, corrected for its size, and set against HSE06's band edges", "program": "VASP 6.6.1, with our DFT code for the band edges and the permittivity, and pydefect 0.10.1 for the correction"}, "notes": ["Charges from +1 to −1 were calculated, in a supercell of 72 atoms whose images lie 9.9 Å apart. There, at one mean-value k-point, away from Γ, VASP relaxed six defect structures with PBEsol, and then, with r²SCAN, the best at each charge that the defect held. A relaxation stops, often at its first step in the second functional, once it is predicted to gain under 4 meV more in the first or 8 meV in the second, and that gain is counted. One that runs out of steps may have up to 50 meV left. The size correction (after Kumagai and Oba) uses a static permittivity of 4.5.", "Only its likeliest places were calculated, so a lower one may have been missed. Only the nearest neighbours are listed, so longer bonds may be left out. HSE06 often makes so wide a gap too narrow, by a few tenths of an eV or, in the widest, by over 2 eV, so levels may lie further from one edge or both than is given, and one just inside the true gap may be missed. The edges' error also passes into the formation energies of charged states, and of those with a shallow or localised carrier.", "The remaining notes are on the crystal's structure and ground state.", "The gap in r²SCAN is typically 20 to 30% too narrow, by our tests."], "structure": {"cell": {"a": 4.952, "c": 10.972}, "sites": [["Al", "3a", 0.4658, 0, "1/3"], ["P", "3b", 0.4659, 0, "5/6"], ["O", "6c", 0.1229, 0.7069, 0.2694], ["O", "6c", 0.1557, 0.7413, 0.7833]], "relaxed_in": "r²SCAN", "starting_structure": "a measured one from the Crystallography Open Database"}, "values": {"host_band_gap_eV": 7.71, "stable_charges": [1, 0], "further_charges_may_be_stable": true, "transition_levels": [{"charges": "+1/0", "above_valence_band_eV": 5.95, "below_conduction_band_eV": 1.76, "kind": "electron localised at the defect"}], "formation_energy_with_fermi_level_at_valence_band_top_eV": {"+1": -3.49, "0": 2.46}, "formation_energy_with_fermi_level_in_mid_gap_eV": 0.36, "growth_for_these_energies": {"favours_the_defect": "most", "chemical_potentials_from_elements_at_0_K_eV": {"Li": -2.16}, "in_equilibrium_with": ["elemental P", "solid Al₂O₃ from the Materials Project", "solid Li₃PO₄ from the Materials Project"]}, "unpaired_electrons": {"+1": 0, "0": 1}, "capture_of_a_carrier": {"charge_before": 0, "captures": "hole", "zero_phonon_line_eV": 5.95, "relaxation_energy_eV": 3.56, "mean_phonon_energy_meV": 66, "huang_rhys_factor": 53.8, "classical_barrier_to_nonradiative_capture_eV": 0.4, "emission_peak_if_radiative_eV": 2.39, "emission_width_at_300_K_eV": 1.24}}, "ground_state": {"method": "r²SCAN", "program": "our DFT code", "energy_above_hull_meV_per_atom": 0, "magnetic_order": "none"}, "notes_on_the_results": {"notes": ["Aligned by the mean electrostatic potential, HSE06's valence-band top lies 0.88 eV below r²SCAN's, and its conduction-band bottom 0.31 eV above r²SCAN's, whose gap is 6.53 eV with the supercell's settings. Unless it is said below, a deep level stays put while those edges move, so its depth changes by that edge's shift.", "At the level (+1/0) the electron is localised on and around one P (one with 4 O neighbours). Its energy is taken from the orbital that it fills, in the distorted cell with that orbital empty, since r²SCAN would spread it out, and moves with the conduction-band bottom from r²SCAN to HSE06. It isn't known whether the defect can turn negative, since no starting structure put a second electron into the first one's distortion.", "At a charge of +1, it has 4 O at 1.96 to 1.99 Å. At a charge of 0 the defect has the localised electron. 32% of its orbital is on one P, with 53% in all on two O nearby. The P's 4 bonds to O, of 1.51 to 1.56 Å, lengthen by between 0.05 and 0.17 Å. At one O, the angle between its two bonds closes from 148° to 110°.", "From its element at 0 K, whatever else that would form, it costs 2.16 eV less.", "At a charge of 0 the defect can capture a hole from the valence-band top, which frees 5.95 eV. The atoms then move, by 4.4 amu^½ Å in mass-weighted distance, and give 3.56 eV to phonons, so the emission peaks at 2.39 eV. Of that relaxation, 0.40 eV is the correction for the cell's size, mostly for the ions' polarisation beyond it. The motion and its forces are only those within the cell. By the forces that set off that motion, the phonons' mean energy is 66 meV, and so the Huang–Rhys factor is 54. That makes the band 1.14 eV wide at half its height in the cold, and 1.24 eV at 300 K. The two states' parabolas cross 0.40 eV up, which is the classical barrier to capture without light. Any error in HSE06's gap passes into these energies. Stiff modes rule the phonons' mean energy, so the Huang–Rhys factor is a lower bound. The hole is taken from its band's edge, though by this method it first traps itself in this crystal, by 0.79 eV, which would lower the zero-phonon line by as much. In our tests in GaN, this method's emission peaks were 0.15 to 0.9 eV too low.", "By this method an electron also traps itself in the perfect crystal, by 0.22 eV, so no more than the rest of its depth binds it to the defect.", "O₂ is taken as no richer than at 1000 K and 1 bar, and all else is at 0 K. With the Fermi level less than 3.49 eV above the valence-band top its energy is below zero, so it would form until it had pushed the Fermi level back."], "on_the_method": {"known_error": "This sort of defect wasn't checked systematically, but donors' levels deeper than 0.1 eV were 0.4 eV from measured ones on average, and anion vacancies' 0.6 eV; formation energies were 0.5 eV off for Schottky and Frenkel pairs, nearly all in halides, and a like calculation of neutral oxygen vacancies was 0.8 eV off."}}, "run_times": {"this_property": ["Our DFT code, r²SCAN single point (18 atoms, 75 k-points): 11 s on 4 vCPUs (AMD EPYC).", "Our DFT code, HSE06 single point with band energies (18 atoms, 36 k-points, bands at 1 k-point): 36 s on 16 vCPUs (AMD EPYC).", "Our DFT code, r²SCAN single point with band energies (18 atoms, 108 k-points, bands at 4 k-points): 8 s on 4 vCPUs (AMD EPYC).", "Our DFT code, r²SCAN DFPT Γ-point phonons, permittivity and Born charges with their ground state (18 atoms, 75 k-points, further k-points of its own for the field's response): 34 s on 16 vCPUs (AMD EPYC).", "pydefect, finite-size charge corrections, 11 runs: 2 s each on 4 vCPUs (AMD EPYC), summing to 22 s.", "Its runs, timed or not, include those on the perfect crystal, and any on an element, but not those behind its hull of competing phases."]}}